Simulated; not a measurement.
{"formula": "NaAgZn2Br6", "space_group": "C2/c", "property": "electric field gradients and quadrupole couplings", "method": {"name": "r²SCAN+rVV10", "program": "dft", "known_error": "In our tests on 74 crystals, 83 quadrupole couplings of various elements lay typically 10% from the measured ones, and within 25% four times in five, though small ones can be far off."}, "notes": ["The gradients are for atoms at rest. Vzz is the tensor's principal value of largest size. A coupling is the size of eQVzz/h, for the isotope's tabulated quadrupole moment Q (Stone, IAEA, INDC(NDS)-0833, 2021). A site's number counts its element's sites in the structure's order.", "The remaining notes are on the crystal's structure and ground state.", "r²SCAN+rVV10 puts Cu's and Ag's filled d levels too high, so such a compound's gap is typically 1 to 2 eV too narrow, and can close."], "values": {"sites": {"Na": {"Vzz_1e21_V_per_m2": -0.55, "asymmetry": 0.27, "isotope": "23Na", "quadrupole_coupling_size_MHz": 1.39, "highest_NQR_line_MHz": 0.701}, "Ag": {"Vzz_1e21_V_per_m2": -1.12, "asymmetry": 0.74}, "Zn": {"Vzz_1e21_V_per_m2": -2.78, "asymmetry": 0.74, "isotope": "67Zn", "quadrupole_coupling_size_MHz": 8.19, "highest_NQR_line_MHz": 2.26}, "Br1": {"Vzz_1e21_V_per_m2": 23.6, "asymmetry": 0.29, "Vzz_axis": "towards a neighbouring Zn", "isotope": "79Br", "quadrupole_coupling_size_MHz": 176, "highest_NQR_line_MHz": 89.4}, "Br2": {"Vzz_1e21_V_per_m2": 26.3, "asymmetry": 0.32, "Vzz_axis": "towards a neighbouring Zn", "isotope": "79Br", "quadrupole_coupling_size_MHz": 196, "highest_NQR_line_MHz": 99.8}, "Br3": {"Vzz_1e21_V_per_m2": -25.8, "asymmetry": 0.68, "Vzz_axis": "at 89° to its shortest bond (to Zn)", "isotope": "79Br", "quadrupole_coupling_size_MHz": 192, "highest_NQR_line_MHz": 103}}}, "structure": {"cell": {"a": 13.362, "b": 12.137, "c": 6.987, "beta": 102}, "sites": [["Na", "4e", 0, 0.2308, 0.25], ["Ag", "4e", 0, 0.6033, 0.25], ["Zn", "8f", 0.2004, 0.0883, 0.7899], ["Br", "8f", 0.1171, 0.4188, 0.1359], ["Br", "8f", 0.1353, 0.2517, 0.6256], ["Br", "8f", 0.1326, 0.0724, 0.0904]], "relaxed_in": "r²SCAN+rVV10", "starting_structure": "a calculated one from the Alexandria database"}, "ground_state": {"method": "r²SCAN+rVV10", "program": "dft", "energy_above_hull_meV_per_atom": 21, "magnetic_order": "none"}, "notes_on_the_results": {"notes": ["By Löwdin's projections, Br1's p orbital along the axis of Vzz holds 1.77 electrons, and the two across it 1.93 each on average; Br2's p orbital along the axis of Vzz holds 1.76 electrons, and the two across it 1.94 each on average; Br3's p orbital along the axis of Vzz holds 1.98 electrons, and the two across it 1.83 each on average. These counts move charge from anions to cations, so they compare only between sites with like neighbours, and to about 0.03 electron. In our tests an imbalance of under 0.2 electron followed the gradient poorly."]}, "run_times": {"this_property": ["r²SCAN+rVV10 single point with electric field gradients (20 atoms, 75 k-points): 16 s on 16 vCPUs (Intel Xeon).", "r²SCAN+rVV10 single point (20 atoms, 75 k-points): 55 s on 16 vCPUs (Intel Xeon).", "Together these used 19 vCPU-minutes."]}}